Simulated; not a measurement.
{"material": "amorphous SiO₂/largely crystalline HfO₂ with an oxide layer of 50% Lu and 50% Nb", "family": "dipole layers between amorphous silica and largely crystalline hafnia", "design": {"dopant": "Nb", "codopant": "Lu", "share": 50}, "added_cations_1e14_per_cm2": {"Lu": 3.63, "Nb": 3.63}, "method": "Learned potentials made this structure. NEP89 quenched the two films, and PET-MAD relaxed them, and then, with every mass set to 25 u, melted the middle of the stack at 5000 K, held it at 3200 K for 4.5 ps, cooled it to 1400 K in 9 ps and then to 100 K, and relaxed it. r²SCAN at 500 eV (PAW, Γ point, dipole correction) then relaxed it for up to 12 steps, towards 0.12 eV/Å. Atoms tagged 0 stayed where the potentials put them, and those tagged 2 moved as one body. The undoped stacks' and crystalline oxides' values were calculated beforehand in the DFT code, with the same PAW files. A threshold shift is the vacuum step of a blank, which is the same stack with a layer of HfO₂, less this stack's.", "check_against_measurements": "This method missed its check: for six elements, differences between mean shifts were 0.32 V off, where 0.25 was allowed and predicting no change gives 0.44. That supports a large change's direction, and not its size. The other quantities are unchecked. No measured shift was compared for Lu. No measured shift was compared for Nb.", "limits": "There is no silicon channel, gate metal or fixed charge, and the layer was put at the interface by hand. The potentials have no explicit long-range electrostatics. PET-MAD's energies favour large dipoles more than r²SCAN's do, so it probably exaggerates differences between layers. The slab's free faces can set its gap. The melt's height is fixed by an assumed volume for each oxide, which the added thickness mostly repeats.", "note": "This is one small glass. Its step scatters from glass to glass by 0.6 to 1.2 V, depending on the layer, so only the mean of many is a prediction. A state's shares are as the DFT code divides it among the atoms, and another division would give other shares.", "zero_of_the_shifts": "The blank only adds HfO₂ to HfO₂, which should shift nothing, yet its vacuum step lies 0.26 ± 0.05 V from that of the stack with no layer, for an unknown cause. So the zero of these shifts is unsure by about that much, and those from the blank were mostly more negative than the measured ones.", "threshold_shift_of_all_cells_V": {"mean": 0.104, "standard_error": 0.074, "cells": 128, "mean_from_the_stack_with_no_layer": 0.369}, "r2SCAN": {"vacuum_step_hafnia_less_silica_eV": -2.573, "slab_gap_eV": 3.041, "highest_filled_state_shares": {"O": 0.9, "Si": 0.03, "Hf": 0.0, "Nb": 0.0, "Lu": 0.06}, "lowest_empty_state_shares": {"O": 0.33, "Si": 0.0, "Hf": 0.08, "Nb": 0.58, "Lu": 0.01}, "threshold_shift_V": 0.965, "largest_force_left_eV_per_angstrom": 1.433, "dopants": {"Lu": {"effective_coordination_number": 5.17, "oxygen_bond_angstrom": 2.198, "share_of_its_oxygens_on_Si": 0.35, "share_of_its_oxygens_on_Hf": 0.45}, "Nb": {"effective_coordination_number": 4.84, "oxygen_bond_angstrom": 1.939, "share_of_its_oxygens_on_Si": 0.16, "share_of_its_oxygens_on_Hf": 0.53}}, "Si_O_Si_bridges": 40, "oxygens_on_one_Si": 16, "O_O_bonds": 0}, "structure_from_the_learned_potentials": {"cell_angstrom": [10.5, 10.5, 29.0], "elements": "O O O Si O Si O Si O O O Si Si O Si O Si O O Si O O O Si Si O O O Si Si O Si O Si O Si O Si O Si O O Si O Si O O O O Si O O O O O O O O O O Si O Si O Si O O O O O Si O Hf Hf O Hf O O O O O O Hf O Hf Hf O Hf O Hf O O O O O Hf Hf Hf O O Hf O Hf O O O O Hf Hf O O O Hf O O O Hf O O Hf O O O Hf O O O O O O Hf O Hf O O O Hf O O Hf O O Hf O O O O Nb O Lu O O O O O O Lu O Nb Nb Nb O O O O Lu O Lu", "tags": "111010011010001111101001000000111001010101100100101101010011110010001110222112122122121111221112111212121121212122121122212221212111212212121221111111111111111111111111", "positions_angstrom": [[2.799, 5.613, 9.732], [6.084, 10.299, 11.924], [4.7, 0.326, 9.676], [3.048, 6.274, 8.291], [5.998, 6.19, 9.845], [3.704, 4.766, 5.826], [3.866, 1.414, 7.336], [5.266, 9.688, 10.709], [9.623, 5.413, 12.433], [5.513, 8.206, 5.211], [4.531, 7.831, 16.444], [8.765, 9.824, 6.144], [5.03, 0.634, 8.153], [2.208, 0.648, 5.387], [2.502, 9.876, 11.341], [3.867, 9.016, 11.293], [5.666, 7.392, 8.848], [9.319, 8.066, 11.842], [8.491, 1.549, 9.69], [8.962, 6.721, 6.335], [4.376, 4.037, 20.133], [8.94, 5.704, 7.615], [10.147, 10.12, 5.299], [8.963, 6.844, 12.84], [7.987, 1.631, 8.13], [7.657, 6.452, 5.364], [0.04, 3.918, 8.772], [5.44, 9.821, 7.262], [5.764, 9.775, 5.655], [8.961, 4.293, 8.411], [2.732, 0.622, 12.387], [5.377, 7.09, 15.126], [0.557, 1.428, 8.55], [3.611, 1.467, 5.736], [2.461, 5.691, 5.223], [7.174, 3.409, 15.358], [8.666, 0.412, 7.334], [9.222, 1.648, 11.152], [1.766, 6.825, 7.47], [0.859, 10.378, 8.868], [6.324, 6.992, 7.408], [7.802, 4.357, 9.606], [3.396, 4.148, 10.206], [6.371, 1.542, 8.203], [6.106, 6.777, 5.803], [9.446, 0.163, 11.788], [8.414, 3.063, 7.481], [5.112, 5.533, 5.4], [2.142, 10.367, 9.844], [1.471, 6.856, 5.861], [6.1, 8.683, 9.724], [10.25, 9.462, 9.647], [4.819, 0.511, 5.059], [3.395, 4.117, 11.782], [8.879, 8.308, 6.74], [4.914, 3.865, 9.58], [3.632, 4.993, 7.446], [3.628, 3.132, 5.413], [7.425, 6.421, 12.868], [0.205, 2.321, 10.932], [10.15, 9.305, 11.272], [4.732, 5.717, 14.675], [1.202, 9.896, 5.806], [1.726, 8.403, 5.326], [6.243, 4.634, 10.134], [1.096, 9.805, 7.41], [4.09, 7.516, 8.489], [7.354, 10.024, 5.327], [6.215, 4.318, 11.715], [2.4, 3.03, 9.573], [0.838, 2.71, 9.497], [10.402, 6.494, 5.593], [4.186, 9.338, 23.507], [9.442, 9.333, 23.519], [5.332, 0.584, 23.941], [8.434, 6.031, 19.896], [10.036, 2.677, 18.756], [0.406, 2.332, 22.122], [4.335, 7.737, 19.577], [5.658, 5.836, 22.122], [5.328, 4.087, 23.936], [7.02, 7.548, 20.276], [4.182, 5.834, 23.506], [8.188, 2.333, 21.936], [5.673, 0.569, 18.533], [1.524, 0.584, 22.404], [2.056, 5.904, 18.21], [0.624, 7.38, 18.511], [4.267, 0.673, 20.102], [5.875, 7.445, 18.024], [0.409, 9.334, 22.124], [8.184, 5.836, 21.935], [9.53, 0.32, 19.758], [8.062, 9.988, 14.864], [10.24, 5.519, 19.357], [1.518, 7.583, 22.4], [5.942, 4.034, 18.553], [8.762, 6.181, 16.115], [1.858, 7.549, 20.294], [2.892, 0.589, 23.879], [7.919, 4.377, 12.761], [0.086, 7.579, 23.934], [3.327, 5.896, 19.798], [5.328, 7.585, 23.937], [1.87, 4.058, 20.251], [9.556, 7.853, 19.748], [8.146, 0.585, 23.897], [3.067, 9.378, 19.804], [4.183, 2.334, 23.509], [6.955, 0.538, 20.312], [2.931, 5.831, 21.917], [8.116, 4.642, 14.841], [1.52, 4.082, 22.402], [2.937, 9.345, 21.919], [6.421, 3.852, 16.679], [5.664, 9.337, 22.127], [8.499, 2.054, 19.827], [2.084, 0.527, 16.414], [2.889, 4.086, 23.875], [9.44, 2.33, 23.518], [0.403, 5.832, 22.118], [9.627, 10.45, 17.009], [8.143, 7.585, 23.892], [6.774, 4.085, 22.418], [0.085, 4.081, 23.936], [6.761, 6.983, 16.074], [2.936, 2.332, 21.918], [1.636, 9.169, 18.309], [2.889, 7.586, 23.869], [6.944, 9.288, 18.255], [8.203, 9.318, 19.86], [6.057, 0.458, 16.391], [9.438, 5.831, 23.518], [2.154, 2.542, 18.275], [8.142, 4.084, 23.892], [8.192, 9.342, 21.936], [0.777, 4.187, 18.263], [0.09, 0.582, 23.939], [7.412, 1.763, 18.191], [6.778, 0.586, 22.421], [7.386, 4.045, 20.081], [5.662, 2.335, 22.128], [6.773, 7.586, 22.419], [7.513, 5.998, 18.143], [1.169, 9.096, 11.869], [5.539, 8.207, 14.027], [1.737, 8.365, 15.717], [3.258, 2.42, 19.817], [1.81, 0.677, 20.21], [4.412, 4.037, 13.516], [4.768, 2.385, 18.385], [0.582, 0.431, 14.297], [9.814, 7.679, 16.994], [6.275, 3.058, 14.083], [8.465, 2.557, 12.206], [2.866, 2.714, 14.402], [0.723, 0.776, 18.285], [8.292, 2.236, 15.605], [2.318, 0.996, 14.214], [3.072, 9.418, 16.343], [7.95, 0.589, 16.352], [9.42, 7.256, 14.415], [10.16, 4.903, 16.782], [4.875, 5.677, 18.338], [3.808, 10.227, 14.746], [5.984, 10.127, 13.958], [4.116, 9.816, 18.031], [10.231, 9.139, 15.245]]}, "structure_after_r2SCAN": {"cell_angstrom": [10.5, 10.5, 29.0], "elements": "O O O Si O Si O Si O O O Si Si O Si O Si O O Si O O O Si Si O O O Si Si O Si O Si O Si O Si O Si O O Si O Si O O O O Si O O O O O O O O O O Si O Si O Si O O O O O Si O Hf Hf O Hf O O O O O O Hf O Hf Hf O Hf O Hf O O O O O Hf Hf Hf O O Hf O Hf O O O O Hf Hf O O O Hf O O O Hf O O Hf O O O Hf O O O O O O Hf O Hf O O O Hf O O Hf O O Hf O O O O Nb O Lu O O O O O O Lu O Nb Nb Nb O O O O Lu O Lu", "tags": "111010011010001111101001000000111001010101100100101101010011110010001110222112122122121111221112111212121121212122121122212221212111212212121221111111111111111111111111", "positions_angstrom": [[2.835, 5.632, 9.756], [6.335, 10.237, 11.748], [4.724, 0.341, 9.688], [3.048, 6.274, 8.291], [6.025, 6.227, 9.859], [3.704, 4.766, 5.826], [3.866, 1.414, 7.336], [5.339, 9.67, 10.642], [9.686, 5.479, 12.078], [5.513, 8.206, 5.211], [5.428, 7.499, 16.505], [8.765, 9.824, 6.144], [5.03, 0.634, 8.153], [2.208, 0.648, 5.387], [2.64, 9.931, 11.367], [3.97, 9.0, 11.283], [5.666, 7.394, 8.823], [9.414, 8.143, 11.925], [8.521, 1.535, 9.675], [8.962, 6.721, 6.335], [5.335, 3.591, 20.046], [8.94, 5.704, 7.615], [10.147, 10.12, 5.299], [9.287, 6.855, 12.897], [7.987, 1.631, 8.13], [7.657, 6.452, 5.364], [0.04, 3.918, 8.772], [5.44, 9.821, 7.262], [5.764, 9.775, 5.655], [8.961, 4.293, 8.411], [3.038, 0.634, 12.394], [6.278, 6.956, 15.051], [0.67, 1.45, 8.538], [3.611, 1.467, 5.736], [2.461, 5.691, 5.223], [7.905, 3.243, 15.247], [8.666, 0.412, 7.334], [9.262, 1.658, 11.111], [1.766, 6.825, 7.47], [0.95, 10.399, 8.876], [6.324, 6.992, 7.408], [7.833, 4.363, 9.638], [3.446, 4.193, 10.282], [6.371, 1.542, 8.203], [6.106, 6.777, 5.803], [9.438, 0.202, 11.84], [8.414, 3.063, 7.481], [5.112, 5.533, 5.4], [2.225, 10.374, 9.868], [1.471, 6.856, 5.861], [6.16, 8.695, 9.636], [10.341, 9.535, 9.725], [4.819, 0.511, 5.059], [3.546, 4.172, 11.86], [8.879, 8.308, 6.74], [4.969, 3.883, 9.662], [3.632, 4.993, 7.446], [3.628, 3.132, 5.413], [7.751, 6.508, 13.38], [0.247, 2.299, 10.911], [10.245, 9.383, 11.345], [5.465, 5.699, 14.557], [1.202, 9.896, 5.806], [1.726, 8.403, 5.326], [6.287, 4.683, 10.161], [1.096, 9.805, 7.41], [4.09, 7.516, 8.489], [7.354, 10.024, 5.327], [6.341, 4.506, 11.778], [2.436, 3.079, 9.664], [0.89, 2.737, 9.49], [10.402, 6.494, 5.593], [5.212, 8.959, 23.392], [10.468, 8.954, 23.405], [6.358, 0.206, 23.826], [9.422, 5.655, 19.756], [10.966, 2.318, 18.599], [1.432, 1.954, 22.008], [5.304, 7.414, 19.441], [6.684, 5.458, 22.008], [6.354, 3.709, 23.822], [8.021, 7.165, 20.178], [5.208, 5.455, 23.392], [9.214, 1.954, 21.822], [6.599, 0.159, 18.44], [2.549, 0.206, 22.29], [3.059, 5.506, 18.104], [1.617, 7.007, 18.413], [5.254, 0.261, 20.019], [6.861, 7.07, 17.931], [1.435, 8.956, 22.009], [9.209, 5.458, 21.821], [10.493, -0.04, 19.616], [8.953, 9.727, 14.659], [11.237, 5.137, 19.275], [2.544, 7.205, 22.286], [6.871, 3.508, 18.52], [9.705, 5.861, 16.028], [2.87, 7.138, 20.187], [3.918, 0.211, 23.765], [8.127, 4.441, 12.691], [1.111, 7.2, 23.82], [4.332, 5.516, 19.684], [6.354, 7.206, 23.823], [2.847, 3.667, 20.142], [10.531, 7.478, 19.608], [9.172, 0.206, 23.783], [4.016, 9.008, 19.641], [5.209, 1.955, 23.394], [7.953, 0.167, 20.204], [3.957, 5.452, 21.803], [8.923, 4.414, 14.717], [2.545, 3.704, 22.287], [3.963, 8.967, 21.805], [7.317, 3.661, 16.647], [6.689, 8.959, 22.013], [9.464, 1.683, 19.694], [3.087, 0.187, 16.314], [3.914, 3.707, 23.761], [10.466, 1.952, 23.404], [1.429, 5.453, 22.004], [10.457, 10.137, 16.888], [9.169, 7.206, 23.778], [7.8, 3.706, 22.304], [1.111, 3.703, 23.822], [7.667, 6.775, 15.949], [3.962, 1.954, 21.804], [2.454, 8.827, 18.31], [3.915, 7.208, 23.755], [7.86, 8.924, 18.197], [9.186, 8.948, 19.746], [6.953, 0.074, 16.304], [10.463, 5.452, 23.403], [3.07, 2.182, 18.134], [9.168, 3.705, 23.778], [9.218, 8.964, 21.822], [1.724, 3.83, 18.125], [1.115, 0.203, 23.825], [8.248, 1.529, 18.113], [7.804, 0.207, 22.307], [8.372, 3.699, 19.972], [6.688, 1.956, 22.014], [7.799, 7.207, 22.304], [8.663, 5.815, 17.935], [1.266, 9.236, 11.969], [6.001, 8.424, 14.32], [2.907, 8.326, 15.266], [4.167, 2.002, 19.68], [2.795, 0.37, 20.084], [4.826, 4.072, 13.46], [5.626, 1.958, 18.246], [1.277, 0.358, 14.479], [10.972, 7.338, 16.791], [6.796, 3.135, 14.088], [8.485, 2.589, 12.128], [3.386, 2.72, 14.481], [1.668, 0.388, 18.11], [8.906, 1.955, 15.33], [2.987, 0.97, 14.287], [4.321, 9.24, 15.92], [8.828, 0.291, 16.132], [10.222, 7.048, 14.3], [11.101, 4.566, 16.66], [5.983, 5.289, 18.399], [4.767, 10.536, 14.51], [6.827, 10.215, 13.677], [4.948, 9.584, 17.854], [11.231, 8.842, 15.139]]}, "run_times": ["melt and quench of 2 cells with the learned potential PET-MAD, 64 runs (168 atoms): 2,389 to 7,216 s each on 4 vCPUs (AMD EPYC, Intel Xeon).", "r²SCAN relaxation, 128 runs (168 atoms): 129 to 948 s each on 16 vCPUs (AMD EPYC, Intel Xeon).", "HSE06 single point, 4 runs (168 atoms): 418 to 875 s each on 16 vCPUs (AMD EPYC, Intel Xeon)."]}